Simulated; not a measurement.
{"film": "amorphous InGaZnO₄ of low density (5.24 g/cm³)", "defect": "an added water molecule", "series": "Water molecules in amorphous InGaZnO₄ of low density (5.24 g/cm³), from site to site", "method": "Plane-wave PAW DFT in our DFT code, at the one k-point (¼, ¼, ¼) and at the film's own fixed lattice. r²SCAN found the structures, with the middle of a smooth cutoff at 330 eV in the searches and then at 540 eV. HSE06, DD-PBE0 and HISS are single points at those structures, at 510 eV. DD-PBE0 has 1/ε∞ = 0.307 of exact exchange, by the film's calculated ε∞, and HISS is a double range-separated hybrid. An even number of electrons was relaxed without spin, and then tested for a lower magnetic state in r²SCAN, but not in the hybrids. \"HSE06, relaxed\" is no single point, but has each structure converged again in HSE06. At each charge DFT relaxed starting structures about the site. Where a first round of those gave a form of the wanted sort, with an even number of electrons, a learned potential proposed more. The lowest form of that sort was taken, which needn't be the lowest in the cell. Where hops were searched, it then settled, step by step, into any lower minimum that it reaches with its charge kept, either over less than 0.2 eV or, if that minimum is no hop away, by a way no higher than its lowest hop. The film wasn't annealed about it. Only the neutral molecule was searched, whole or split into two hydroxyls. For those, each H in turn was also tried on every O within 6 Å of the chosen one, so they needn't be neighbours. The first starts lay within about 3.5 Å of the chosen O, and were followed wherever they relaxed to. No dispersion correction was added, which would lower a molecule's energy in the film. Its turning and rattling are treated as harmonic vibrations, which is crude in a wide void. A formation energy counts from the free molecule at rest. The edges are from a 2×2×2 mesh through Γ. Electrons that spread over more than a quarter of the atoms are the band's, and give no value. Atoms' charges and spins, lengths and harmonic wavenumbers are r²SCAN's, the last with all but the defect's own atoms held. A free energy adds the ideal gases, those atoms' modes and an O₂'s spin states, less the chosen O's three modes for each O of the film that those atoms include or replace, and no other change in the film's vibrations or edges. To see whether the glass itself had relaxed, each of r²SCAN's forms was undone and relaxed, which can miss a gain. A form one hop away wasn't, and may include one. It's the end of a hop that was recorded, and others may end lower. In, Ga and Zn count as bonded to O, F or N within 2.65, 2.35 and 2.5 Å, and to Cl within 0.35 more. Two anions are bonded within 2.1 Å, or 2.3 with Cl. A metal's count of O leaves out an added O₂. Its bond to O is broken or made if it passes that length by 0.15 Å on both sides. Coordinates are in Å from the middle of the defect's anions, or from the O that has most of a lone hole, as are a form's distances to the chosen site and to other forms. The film's change leaves out any atom that is added or taken out, with its bonds.", "film's_making": "The film is modelled by 8 cubic, periodic and stoichiometric cells of 168 atoms, with no surface and no hydrogen of their own. A learned potential cooled each from a melt, at 10 K/ps from 1,900 to 700 K, in a swollen box that it then released, which left it less dense, with wider voids. r²SCAN relaxed the cells to zero pressure, though a cube keeps a shear stress of about 1 GPa, and aged them: it put a vacancy (neutral, and +2) or a proton at each O, or a hydride beside each metal atom, relaxed, undid that and relaxed again, and kept any form that was over 0.04 eV lower with no O–O or metal–metal bond. A wider search can still find lower ones. A sputtered or ALD film isn't made so, and its structure may differ.", "known_errors": "At 30 sites of ten such defects in three compositions, r²SCAN's search was repeated with up to twice the starts and other random shakes. Of their 55 forms, 51 kept their energy within 0.05 eV. The other four differed by 0.3 to 0.5 eV (20 to 35% of r²SCAN's mean gap), two each way, so a search can miss a lower form. In cells four times as large, relaxed again in r²SCAN at the lower cutoff and with no new search, 55 formation energies moved by 0.13 eV, and 39 levels by 0.12 (root mean squares; both about 9% of that gap). Those of charged added O, of two holes and of two trapped electrons moved by up to 0.5. At the same structures, 16 r²SCAN levels differed in VASP by 0.04 eV, and 47 formation energies by 0.08 (root mean squares; 3 and 6% of that gap).", "lab_check": "No energy or level of this defect in an amorphous film was compared with a measurement, so those and their trends with composition are unchecked. In crystals, the enthalpies of making Zn(OH)₂, GaOOH and In(OH)₃ from their metals' oxides and water vapour were compared with measured ones, at 298 K and with r²SCAN's harmonic modes. HSE06's were 20% off (0.14 eV for each H₂O; a root mean square), within our bar of 0.2 eV, DD-PBE0's 19%, HISS's 18% and r²SCAN's 6%. HSE06's changes between metals were off by 97% of the measured changes (0.2 eV), which misses our bar of 50%, mostly as it binds GaOOH's water too weakly. The other hybrids' were about as far off, and r²SCAN's by 25%.", "cell": {"atoms": "In24 Ga24 Zn24 O96", "side_Å": 13.34, "film's_density_g/cm³": 5.24}, "site": "cell 8, site 122, an O that was chosen beside its cell's widest void", "cell's_gap_eV": {"r²SCAN": 1.46, "HSE06": 2.59, "DD-PBE0": 3.84, "HISS": 3.47, "HSE06, relaxed": 2.65}, "charges": [{"charge": "0", "starting_structures": "165", "it_is": "two hydroxyls", "its_anions": [{"atom": "O", "its_metals_(and_how_many_O_each_has)": "In at 2.06 Å (6 O), In at 2.09 Å (6 O)", "Bader_charge_e": -1.29}, {"atom": "O", "its_metals_(and_how_many_O_each_has)": "Zn at 2.02 Å (5 O), In at 2.33 Å (6 O), In at 2.38 Å (6 O)", "Bader_charge_e": -1.26}], "hydrogen": [{"nearest_O_Å": 0.966, "next_O_Å": 2.9, "between_those_O_Å": 3.06, "nearest_O's_metals": "Zn at 2.02 Å (5 O), In at 2.33 Å (6 O), In at 2.38 Å (6 O)", "other_H_Å": 4.178, "Bader_charge_e": 0.58}, {"nearest_O_Å": 0.991, "next_O_Å": 1.6, "between_those_O_Å": 2.53, "nearest_O's_metals": "In at 2.06 Å (6 O), In at 2.09 Å (6 O)", "other_H_Å": 4.178, "Bader_charge_e": 0.63}], "from_the_chosen_site_Å": 0.77, "film's_change": {"furthest_move": "O by 0.60 Å", "move_over_0.5_Å": "3 O", "bonds_broken": "1 In–O and 1 Zn–O", "bonds_made": "1 Ga–O"}, "its_own_atoms'_wavenumbers_cm⁻¹": [3759, 3135, 1048, 830, 819, 602, 544, 470, 372, 332, 219, 174], "formation_energy_eV": {"r²SCAN": -0.97, "HSE06": -0.68, "DD-PBE0": -0.74, "HISS": -0.86, "HSE06, relaxed": -0.67}, "to_add_for_a_free_energy_eV": {"against": "0.01 bar of H₂O", "100 °C": 0.82}, "lowest_form_of_the_other_sort": {"it_is": "a whole molecule", "its_anions": [{"atom": "O", "its_metals_(and_how_many_O_each_has)": "Zn at 2.19 Å (5 O)", "Bader_charge_e": -1.24}], "hydrogen": [{"nearest_O_Å": 0.979, "next_O_Å": 1.85, "between_those_O_Å": 2.8, "nearest_O's_metals": "Zn at 2.19 Å (5 O)", "other_H_Å": 1.574, "Bader_charge_e": 0.62}, {"nearest_O_Å": 0.982, "next_O_Å": 1.82, "between_those_O_Å": 2.77, "nearest_O's_metals": "Zn at 2.19 Å (5 O)", "other_H_Å": 1.574, "Bader_charge_e": 0.61}], "from_the_chosen_site_Å": 3.1, "film's_change": {"furthest_move": "O by 0.29 Å"}, "atoms_within_3.5_Å_xyz": "O 0.00 0.00 0.00; H 0.05 -0.80 0.56; H 0.67 -0.11 -0.71; Zn -2.11 0.35 -0.46; O -2.20 -0.32 1.43; O -1.11 1.07 -2.24; O 1.39 -0.34 -2.37; O -0.12 -2.55 1.17; Zn -0.53 -0.73 -2.81; Zn 0.27 2.37 -1.75; O -0.12 -2.50 -1.89; O 1.21 2.95 -0.20; Ga -0.71 -3.38 -0.42", "its_own_atoms'_wavenumbers_cm⁻¹": [3467, 3380, 1650, 826, 767, 635, 252, 243, 160], "formation_energy_eV": {"r²SCAN": -0.55, "HSE06": -0.24, "DD-PBE0": -0.26, "HISS": -0.27, "HSE06, relaxed": -0.23}, "to_add_for_a_free_energy_eV": {"against": "0.01 bar of H₂O", "100 °C": 0.84}}}], "two_hydroxyls_over_the_whole_molecule_eV": {"r²SCAN": -0.42, "HSE06": -0.44, "DD-PBE0": -0.49, "HISS": -0.58, "HSE06, relaxed": -0.44}, "note_on_the_runs": "A run of rough relaxations has up to four, with the time of all and the steps of the longest.", "run_times": ["rough r²SCAN relaxations of a search, in our DFT code, 44 runs (168 to 171 atoms): 100 to 1,736 s each on 4 vCPUs (AMD EPYC, Intel Xeon).", "relaxations with a learned potential, and not DFT (171 atoms): 7 s on one shared H100.", "r²SCAN relaxation and single point, in our DFT code, 3 runs (168 to 171 atoms): 191 to 666 s each on 8 vCPUs (AMD EPYC, Intel Xeon).", "single points in HSE06, DD-PBE0, HISS, with the search for lower states, in our DFT code, 2 runs (171 atoms): 42 to 57 s each on one H100.", "HSE06 relaxation and single point, in our DFT code, 2 runs (171 atoms): 24 to 25 s each on one H100.", "r²SCAN force constants by finite differences, in our DFT code, 3 runs (168 to 171 atoms): 271 to 2,088 s each on 8 vCPUs (Intel Xeon).", "the molecule H₂O in each method, with its modes, in our DFT code (3 atoms): 365 s on 8 vCPUs (Intel Xeon).", "rough r²SCAN relaxations of a search, in our DFT code (168 atoms): 48 s on 8 vCPUs (AMD EPYC).", "single points in HSE06, DD-PBE0, HISS, with the search for lower states, in our DFT code (168 atoms): 45 s on one H200.", "HSE06 relaxation and single point, in our DFT code (168 atoms): 22 s on one H200.", "single points in r²SCAN, HSE06, DD-PBE0, HISS, with the search for lower states, in our DFT code (168 atoms): 135 s on one H200.", "single points in HSE06, with the search for lower states, in our DFT code (168 atoms): 37 s on one H200."]}